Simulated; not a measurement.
{"formula": "Zr9TiIn2", "space_group": "P4/mmm", "property": "relaxed structure and formation energy", "method": {"name": "r²SCAN", "program": "dft", "known_error": "On alloys and other crystals with few anions or none in our tests, it missed measured formation enthalpies by 0.05 eV per atom and volumes by 1.5% on average. Its competing phases and elements may have used any of our builds. Put on one zero, their energies agreed within 0.13 meV per atom in nine of ten, but about one magnetic run in fifty ended in another state."}, "notes": ["A learned potential took the relaxation's first steps, and DFT finished it. No distortion of lower symmetry was looked for, except any that an order of spins or orbitals brings, so the crystal may be unstable against one.", "The hull is built from a list of measured and predicted phases of these elements, in the same method. Most of those were relaxed by a learned potential and then loosely by DFT, which in a few left the potential's cell as it was.", "In our tests the cohesive energies of 22 transition metals missed by 0.4 eV per atom on average, and a compound carries its elements' errors in proportion.", "The states at the Fermi level are averaged over about 0.1 eV.", "A label such as Zr1 counts that element's sites, in the structure's order.", "The formation energy is relative to ω-Zr (lower in r²SCAN than its usual form), ω-Ti (lower in r²SCAN than its usual form) and tetragonal In.", "Our list of phases has no other structure of this formula, so none was compared."], "values": {"formation_energy_eV_per_atom": -0.167, "energy_above_hull_meV_per_atom": 31, "cohesive_energy_eV_per_atom": 5.23, "band_gap_eV": 0.0, "states_at_fermi_level_per_eV_per_atom": 0.89, "unenhanced_sommerfeld_coefficient_mJ_per_K2_per_mol_of_atoms": 2.1, "density_g_per_cm3": 6.84, "volume_Å3_per_atom": 22.24, "magnetic_order": "none", "dimensions_of_bonding": 3, "is_polar": false, "nearest_neighbours_Å": {"Zr–Ti": 3.12, "Zr–Zr": 3.12, "Zr–In": 3.15}, "neighbours": {"Zr1": "8 Zr at 3.12 Å and 4 Ti at 3.15 Å [cuboctahedron]", "Zr2": "8 Zr (4 at 3.14 and 4 at 3.15 Å) and 4 In at 3.17 Å [cuboctahedron]", "Zr3": "8 Zr (4 at 3.14 and 4 at 3.21 Å) and 4 In at 3.15 Å [cuboctahedron]", "Zr4": "8 Zr (2 at 3.12, 4 at 3.15 and 2 at 3.21 Å), 2 Ti at 3.12 Å and 2 In at 3.18 Å [cuboctahedron]", "Ti": "12 Zr (8 at 3.12 and 4 at 3.15 Å) [cuboctahedron]", "In": "12 Zr (4 at 3.15, 4 at 3.17 and 4 at 3.18 Å) [cuboctahedron]"}, "lowest_mixture_of_other_formulas": [{"formula": "Zr3In", "space_group": "Pm-3m", "share_of_atoms": 0.667, "formation_energy_eV_per_atom": -0.298, "structure_is_from": "the Materials Project"}, {"formula": "Zr", "share_of_atoms": 0.25}, {"formula": "Ti", "share_of_atoms": 0.083}], "energy_above_that_mixture_meV_per_atom": 31}, "structure": {"cell": {"a": 4.46, "c": 13.414}, "sites": [["Zr", "1a", 0, 0, 0], ["Zr", "2e", 0, 0.5, 0.5], ["Zr", "2g", 0, 0, 0.3355], ["Zr", "4i", 0, 0.5, 0.1629], ["Ti", "1c", 0.5, 0.5, 0], ["In", "2h", 0.5, 0.5, 0.3323]], "relaxed_in": "r²SCAN", "before_relaxation": {"source": "a calculated one from the Alexandria database", "space_group": "P4/mmm", "cell": {"a": 4.46, "c": 13.435}, "sites": [["Zr", "1a", 0, 0, 0], ["Zr", "2e", 0, 0.5, 0.5], ["Zr", "2g", 0, 0, 0.3348], ["Zr", "4i", 0, 0.5, 0.1626], ["Ti", "1c", 0.5, 0.5, 0], ["In", "2h", 0.5, 0.5, 0.3322]]}}, "notes_on_the_results": {"notes": ["The relaxed crystal is itself among the listed phases, one from Alexandria.", "No lower state came from starting with parallel or opposed spins."]}, "run_times": {"relaxation_and_ground_state": ["The learned potential PET-MAD, first guess at the structure, which DFT may not use (12 atoms): 18 s on 4 vCPUs (AMD EPYC).", "r²SCAN single point, 15 runs (12 atoms): from 11 s (128 k-points, light settings) to 50 s (128 k-points, spin-polarised, light settings) on 4 vCPUs (AMD EPYC), summing to 5.9 min.", "r²SCAN single point, 3 runs (24 atoms, 64 k-points, spin-polarised, light settings): 15 to 52 s each on 16 vCPUs (AMD EPYC), summing to 82 s.", "r²SCAN relaxation (12 atoms, 144 k-points, 5 steps): 11 s on 16 vCPUs (AMD EPYC).", "r²SCAN single point with band energies (12 atoms, 243 k-points, bands at 103 k-points): 12 s on 16 vCPUs (AMD EPYC).", "Together these used 53 vCPU-minutes."]}}